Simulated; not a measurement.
{"formula": "La4Zr3O12", "space_group": "P1", "property": "point defect", "of": {"defect": "Mg on La's site", "site": ["La", "1a", 0.5629, 0.0938, 0.2636]}, "method": {"name": "DD-RSH-CAM supercell at one k-point, with the atoms held where r²SCAN left them after a search in PBEsol, and corrected for its size", "program": "VASP 6.6.1, with our DFT code for the band gap and the permittivities, and pydefect 0.10.1 for the correction", "known_error": "Four deep acceptors' levels were 0.4 to 1.2 eV deeper than measured."}, "notes": ["This Mg has no valence electron left to give once the defect's charge is −1, so at +1 the further holes are on the host's atoms. Only the nearest neighbours are listed, so longer bonds may be left out.", "The remaining notes are on the crystal's structure and ground state.", "The gap in r²SCAN is typically 20 to 30% too narrow, by our tests."], "caution": "Some of these results are doubtful; see the notes after them.", "values": {"host_band_gap_eV": 6.57, "stable_charges": [2, 1, -1], "transition_levels": [{"charges": "+2/+1", "above_valence_band_eV": 1.8, "below_conduction_band_eV": 4.77}, {"charges": "+1/-1", "above_valence_band_eV": 1.91, "below_conduction_band_eV": 4.66}]}, "structure": {"cell": {"a": 6.622, "b": 6.635, "c": 6.638, "alpha": 98.03, "beta": 98.81, "gamma": 100.44}, "sites": [["La", "1a", 0, 0, 0], ["La", "1a", 0.0981, 0.2662, 0.5671], ["La", "1a", 0.4024, 0.788, 0.7201], ["La", "1a", 0.5629, 0.0938, 0.2636], ["Zr", "1a", 0.3245, 0.5352, 0.1561], ["Zr", "1a", 0.7177, 0.4068, 0.8758], ["Zr", "1a", 0.8445, 0.7008, 0.4631], ["O", "1a", 0.023, 0.3791, 0.9584], ["O", "1a", 0.1016, 0.9446, 0.6737], ["O", "1a", 0.1052, 0.5824, 0.4159], ["O", "1a", 0.275, 0.2513, 0.2676], ["O", "1a", 0.2855, 0.81, 0.0546], ["O", "1a", 0.3974, 0.4544, 0.8392], ["O", "1a", 0.5244, 0.7588, 0.4076], ["O", "1a", 0.6384, 0.0971, 0.9184], ["O", "1a", 0.663, 0.4872, 0.1846], ["O", "1a", 0.7522, 0.3183, 0.5696], ["O", "1a", 0.7701, 0.6994, 0.7692], ["O", "1a", 0.8801, 0.9529, 0.3097]], "relaxed_in": "r²SCAN", "starting_structure": "a guess, made by putting other elements into another crystal's structure, and relaxing or resizing it with learned potentials"}, "ground_state": {"method": "r²SCAN", "program": "our DFT code", "energy_above_hull_meV_per_atom": 65, "magnetic_order": "none"}, "notes_on_the_results": {"notes": ["Charges from +3 to −1 were calculated, in a supercell of 57 atoms whose images lie 9.5 Å apart. There, at one mean-value k-point, away from Γ, VASP relaxed 17 defect structures with PBEsol, and then, with r²SCAN, the best at each charge that the defect held. A relaxation stops, often at its first step in the second functional, once it is predicted to gain under 4 meV more in the first or 8 meV in the second, and that gain is counted. One that runs out of steps may have up to 50 meV left. The size correction (after Kumagai and Oba) uses a static permittivity of 22 to 30 by axis. Of three sites it is on the one that is lowest at a charge of −1, by 0.00 and 0.10 eV in PBEsol. Its other charges were started only there, and on another site its levels may differ. Of the four sites that La has, only three were calculated.", "VASP then ran DD-RSH-CAM on five of the defect's structures and on the perfect cell, with the atoms held. Those are the states that were stable in r²SCAN or might become so, and the hybrid hasn't tested any other charge. The valence-band top is the perfect cell's highest level, moved by r²SCAN's step from its k-point to the true top, and the gap of 6.6 eV is DD-RSH-CAM's by our DFT code. DD-RSH-CAM's share of exact exchange falls from 100% at short range to 22% at long range, which is the inverse of the crystal's electronic permittivity, and is half way between at 0.3 Å. Where a band edge is made of d levels whose shell isn't full, DD-RSH-CAM's gap can be far too wide: by 1 to 3 eV in the monoxides from MnO to NiO (Liu et al., 2020, J. Phys.: Condens. Matter 32, 015502). In our tests it is 0.7 eV too wide in TiO₂, whose shell is empty, and in LiCoO₂, whose cobalt has no moment, it is 6.5 eV where HSE06 gives 4.2.", "As the Fermi level rises through the gap, the defect's charge goes from +2 to +1, then −1. (+2/+1) lies 1.80 eV above the valence-band top and 4.77 eV below the conduction-band bottom. (+1/−1) lies 1.91 eV above the valence-band top and 4.66 eV below the conduction-band bottom. It takes more than one electron at once (negative U), and there the charge 0 lies 0.24 eV higher.", "Counting from the valence-band top, the study from r²SCAN's energies, in HSE06's gap of 5.5 eV, has (+2/−1) at 0.99 eV. That puts (+2/−1) 4.48 eV below HSE06's conduction-band bottom.", "At a charge of −1, it has 6 O at 2.17 to 2.39 Å, where La had 7 O at 2.34 to 2.72 Å (of which 1 O is now 3.22 Å away). At a charge of +1, it has 6 O at 1.98 to 2.53 Å, where La had 7 O at 2.34 to 2.72 Å (of which 1 O is now 3.20 Å away), and lies 0.5 Å off the site, and one O atom has moved 1.4 Å off its site, and two O have formed a bond of 1.51 Å. At a charge of +2, with one unpaired electron and 92% of the atoms' spin on two O, it has 5 O at 1.98 to 2.10 Å, where La had 7 O at 2.34 to 2.72 Å (of which 2 O are now 2.76 to 3.19 Å away), and lies 0.6 Å off the site, and one O atom has moved 1.6 Å off its site, and two O have formed a bond of 1.36 Å.", "At a charge of +2, DD-RSH-CAM leaves a force of 2.8 eV/Å, net of any in the perfect cell, on an atom, so that state might gain up to some tenths of an eV by relaxing.", "Much of the conduction-band bottom lies on La, whose 4f levels r²SCAN misplaces, so the defect's levels are less sure than usual.", "In the study in r²SCAN, the last hole at a charge of +2 is bound hardly more deeply, if at all, than one that traps itself in the perfect crystal, which gains 1.03 eV with its self-interaction avoided. So it may belong or pass to the host, and that charge may not be stable.", "The remaining notes are on the crystal's structure and ground state.", "Another structure of this formula, one built by analogy with a form of Y₄Zr₃O₁₂, in space group P-1, lies 24 meV per atom below the crystal."]}, "run_times": {"this_property": ["Our DFT code, r²SCAN DFPT permittivity and Born charges with their ground state (19 atoms, 36 k-points, further k-points of its own for the field's response): 19 s on 16 vCPUs (AMD EPYC).", "Our DFT code, RPA@r²SCAN dielectric matrix at one q-point with its ground state (19 atoms, 2 k-points, 1,165 empty bands, 150 eV screening cutoff): 27 s on 16 vCPUs (AMD EPYC).", "Our DFT code, DD-RSH-CAM single point (19 atoms, 3×3×3 k-mesh): 2.6 min on 16 vCPUs (AMD EPYC).", "Our DFT code, DD-RSH-CAM's screened stand-in single point with band energies (19 atoms, 3×3×3 k-mesh, bands at 6 k-points): 3.5 min on 16 vCPUs (AMD EPYC).", "Our DFT code, r²SCAN single point (19 atoms, 36 k-points): 22 s on 4 vCPUs (AMD EPYC).", "Our DFT code, HSE06 single point with band energies (19 atoms, 3×3×3 k-mesh, bands at 6 k-points): 2.9 min on 16 vCPUs (AMD EPYC).", "Our DFT code, r²SCAN single point with band energies (19 atoms, 75 k-points, bands at 4 k-points): 12 s on 16 vCPUs (AMD EPYC).", "Our DFT code, r²SCAN DFPT Γ-point phonons, permittivity and Born charges with their ground state (19 atoms, 36 k-points, further k-points of its own for the field's response): 81 s on 16 vCPUs (AMD EPYC).", "pydefect, finite-size charge corrections, 22 runs: 2 to 3 s each on 4 vCPUs, summing to 55 s.", "Its runs, timed or not, include those on the perfect crystal, and the semilocal search for the defect's structures."]}}